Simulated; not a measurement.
{"formula": "Ba2Cu2In", "space_group": "C2/c", "property": "Bader charges", "method": {"name": "r²SCAN, with Bader's analysis of the density", "program": "our DFT code", "known_error": "In our tests on over 100 crystals, our DFT code's and VASP's mean charges of an element differed by 0.01 e in the median, and by about 0.3 e at most, in perchlorates, where our DFT code's match a calculation with all the electrons."}, "notes": ["A Bader charge is not an oxidation state: in a salt it's usually smaller, and in an alloy it also counts how the atoms share the space.", "Our own script averages the atoms' charges, and gives any maximum of the density on a bond between two like atoms of a non-metal or metalloid to those atoms.", "Electrons between the atoms, as in an electride, count as an atom's unless the density has a maximum there."], "structure": {"cell": {"a": 10.688, "b": 6.264, "c": 8.723, "beta": 104.41}, "sites": [["Ba", "8f", 0.1463, 0.1503, 0.1439], ["Cu", "8f", 0.1467, 0.3556, 0.4959], ["In", "4e", 0, 0.6287, 0.25]], "relaxed_in": "r²SCAN", "starting_structure": "a calculated one from the Alexandria database"}, "values": {"mean_charges_e": {"Ba": 1.08, "Cu": -0.68, "In": -0.81}, "mean_basin_volumes_Å3": {"Ba": 29.2, "Cu": 23.9, "In": 35.3}}, "ground_state": {"method": "r²SCAN", "program": "our DFT code", "energy_above_hull_meV_per_atom": 91, "magnetic_order": "none"}, "run_times": {"this_property": ["Our DFT code, r²SCAN single point with Bader charges (10 atoms, 320 k-points): 20 s on 16 vCPUs (Intel Xeon)."]}}